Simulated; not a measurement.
{"formula": "NbCoAs", "space_group": "Pnma", "property": "magnetic ground state among collinear orders", "method": {"name": "r²SCAN", "program": "dft", "known_error": "On metals of V to Ni other than oxides and halides in our tests, it told rightly whether a magnet has a net moment or is an antiferromagnet in 82 of 96, made strong magnets' net moments 14% too large on average, and gave moments to 13 of 22 that have no magnetic order. Its competing phases and elements may have used one too. Put on one zero, their energies agreed within 0.13 meV per atom in nine of ten, but about one magnetic run in fifty ended in another state."}, "notes": ["The moments are spins alone, and a site's is that within a sphere whose radius is about 0.4 of its atom's shortest bond.", "The polarisation is averaged over about 0.1 eV.", "Moments that are too large can reverse the polarisation's sign, as they do in iron.", "r²SCAN puts the magnetic metals Cr, Fe and Co too low in energy beside many of their compounds, so one that has been made can seem unstable, most of all where that element is among its competing phases.", "In our tests r²SCAN made most magnetic metals' net moments too large, a few by over half. A weak moment can be several times too large, and even a large one may not be real."], "caution": "Some of these results are doubtful; see the notes after them.", "values": {"magnetic_order": "ferromagnetic", "kind_of_order_is_decided_in_this_method": true, "net_moment_μB_per_formula_unit": 0.82, "magnetisation_T": 0.23, "site_moments_μB": {"Nb": 0.04, "Co": 0.84}, "spin_polarisation_at_fermi_level_percent": 6, "list_of_orders": [{"order": "parallel spins", "energy_meV_per_magnetic_atom": 0}, {"order": "spins opposed in none of the Co–Co pairs at 2.78 Å and half at 4.10 Å", "energy_meV_per_magnetic_atom": 24}, {"order": "spins opposed in none of the Co–Co pairs at 2.78 Å and all at 4.10 Å", "energy_meV_per_magnetic_atom": 26}, {"order": "spins opposed in half of the Co–Co pairs at 2.78 Å and none at 4.10 Å (0.2 to 0.8 μB on Co)", "energy_meV_per_magnetic_atom": 28}]}, "structure": {"cell": {"a": 6.302, "b": 3.715, "c": 7.139}, "sites": [["Nb", "4c", 0.02, 0.25, 0.1712], ["Co", "4c", 0.1462, 0.25, 0.5659], ["As", "4c", 0.28, 0.25, 0.8793]], "relaxed_in": "r²SCAN", "starting_structure": "a calculated one from the Materials Project"}, "ground_state": {"method": "r²SCAN", "program": "dft", "energy_above_hull_meV_per_atom": 32}, "notes_on_the_results": {"notes": ["By their coarse meshes of k-points, the list's energies can be several meV off.", "This is the lowest state found from 15 collinear starts. The list's distances and energies, per Co, are from rougher runs with fewer k-points, on the structure relaxed from parallel spins. With the two compared states relaxed and with the full k-points, the best other state lies 23 meV per Co higher. The list leaves out further states, from +31 up."]}}